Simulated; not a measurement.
{"formula": "HfZr2Ni4Bi2Sb2", "space_group": "I-42m", "property": "refractive index and optical absorption", "method": {"name": "r²SCAN by independent particles, moved to HSE06's gap, without excitons, local fields, phonons or spin–orbit coupling", "program": "dft", "known_error": "In our tests on 54 crystals with direct gaps over 1.2 eV, it missed the refractive index measured below the gap by 3% on average, while Abbe numbers were about a quarter too high, and absorption near the edge was often only half the measured."}, "notes": ["If p, d or f levels of Bi and Sb form a band edge, spin–orbit coupling mixes them, which can brighten a weak or forbidden transition, though not one that parity forbids.", "The onsets share the error of HSE06's gap. In our tests on eight compounds of Cr, Fe, Co or Ni without moments, HSE06's gap was always wider than the measured one, by 0.5 to 2.3 eV, about as much as it lay above plain r²SCAN's.", "Coordinates of k are in the reciprocal axes of the conventional cell."], "caution": "Some of these results are doubtful; see the notes after them.", "structure": {"cell": {"a": 6.143, "c": 12.02}, "sites": [["Hf", "2a", 0, 0, 0], ["Zr", "4d", 0, 0.5, 0.25], ["Ni", "8i", 0.2359, 0.2359, 0.125], ["Bi", "4e", 0, 0, 0.2683], ["Sb", "4c", 0, 0.5, 0]], "relaxed_in": "r²SCAN", "starting_structure": "a calculated one from the Open Quantum Materials Database"}, "values": {"refractive_index_at_long_wavelengths": 4.24, "electronic_permittivity": 18.0, "refractive_index_at_589_nm": 5.27, "refractive_index_at_589_nm_by_polarisation": {"across c": 5.2, "along c": 5.41}, "birefringence_at_long_wavelengths": 0.076, "birefringence_at_589_nm": 0.202, "abbe_number": null, "onset_of_direct_absorption_at_1_per_μm_eV": 1.35, "onset_above_band_gap_eV": 0.57, "onset_of_direct_absorption_at_10_per_μm_eV": 1.61, "direct_absorption_at_589_nm_per_μm": 43, "efficiency_of_an_ideal_solar_cell_0.5_μm_thick_by_direct_absorption_percent": 15.5}, "ground_state": {"method": "r²SCAN", "program": "dft", "energy_above_hull_meV_per_atom": 14, "magnetic_order": "none"}, "notes_on_the_results": {"notes": ["Every transition is moved up by 0.23 eV, which makes the least direct gap 1.24 eV, as in HSE06. The band gap in HSE06 is 0.77 eV, and without phonons nothing is absorbed between the two.", "The transition across r²SCAN's least direct gap, at a point near k = (0.34, 0, 1), is forbidden or nearly so: its Kane energy 2|p|²/m is under 0.01 eV. The first transition at that point whose mean Kane energy is 1 eV or more lies 1.15 eV higher.", "The polarisations' onsets lie close together: their spread, from where one reaches 1 per μm to where all do, is 0.04 eV.", "Up to 8 eV, the mean ε₂, smoothed by 0.1 eV, has a peak of 24 at 2.5 eV.", "Light of 589 nm lies above the direct gap, so the index there is the real part of a complex one, which we haven't tested and which can change fast with the wavelength. The mean index doesn't rise from 656 nm to 486, where it is 5.45 and 4.41, so it has no Abbe number.", "Sunlight (AM1.5G) offers 56.2 mA/cm² above the band gap of 0.77 eV, of which a film 500 nm thick on a mirror, with no reflection at its front, absorbs 35.1 by direct transitions. With only the radiative loss of a perfect absorber with that gap, a film's efficiency would be 15.5%. With so indirect a gap a real film also absorbs with a phonon's help, as silicon does, and could be far more efficient.", "Spin–orbit coupling, which is left out, narrows the least direct gap by 0.17 eV, and may move the onsets by as much.", "The remaining notes are on the crystal's structure and ground state.", "Without spin–orbit coupling, a narrow gap in r²SCAN of a compound of Sb, Te, Hg or Tl can be too wide as well as too narrow."]}, "run_times": {"this_property": ["HSE06 single point with band energies (11 atoms, 75 k-points, bands at 9 k-points): 78 s on 16 vCPUs (AMD EPYC).", "r²SCAN single point with independent-particle optics (11 atoms, 147 k-points, 170 bands, k·p interpolation between the k-points): 1.7 min on 4 vCPUs (AMD EPYC).", "r²SCAN single point with independent-particle optics (11 atoms, 147 k-points, 1 k-point for the optics, 51 empty bands): 44 s on 4 vCPUs (AMD EPYC).", "Together these used 30 vCPU-minutes."]}}